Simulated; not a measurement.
{"step": "HfH(cyclo[CCHCHCHCH])(NH)Cl* → HfH(NH)Cl* + cyclo[CCHCHCHCH]*", "face": "HfN(100)", "about": "Part of a network of reactions for the thermal atomic layer deposition of HfN on itself. The slab was cut from the crystal at rev-vdW-DF2's lattice (a = 4.529 Å), and is 6.9 Å thick, with its lowest 50% of atoms held and Hf and N outermost. In rev-vdW-DF2 it had the lowest surface energy of 6 endings with the film's own formula, of 6 low-index faces that aren't polar, each in its smallest cell. In rev-vdW-DF2's tests of this slab with Cl, CO and an adatom, a finer k-mesh than the energies' moved an energy of adsorption by up to 0.02 eV (1.1%), a wider cell (where the site was the same) by 0.01 eV (0.6%), and more held layers by 0.07 eV (3.0%), where the percentages are of those energies' mean size. Its low work function can bring the program's warning of density in the vacuum, but 7.5 Å more vacuum moved the energies of NH₃, NH₂ and Br by at most 0.001 eV (0.1% of their binding). Vibrations are taken on a rigid slab, so by the reduced mass the stretch of a bond to one of its N, other than H's, can be a quarter or more too low.", "method": "Plane-wave PAW DFT in our DFT code. rev-vdW-DF2 made the structures and vibrations, from starts that learned potentials proposed, and r²SCAN+rVV10, optB88-vdW and RPBE are single points on those structures. optB88-vdW is close kin to rev-vdW-DF2, so their agreement shows little, and RPBE has no dispersion, so it binds large fragments too weakly. A star marks what is adsorbed. Each fragment is alone in its cell on a clean face, where a film that grows is crowded and rough. Energies are electronic, with no zero-point energy unless they say so. The slab is Hf40N40, with its lowest 40 atoms held, in a cell of 1.03 nm² by 25 Å, with a dipole correction. Its k-mesh is 2×2 shifted for structures and 3×3 for energies, which are extrapolated from a Gaussian smearing of 0.2 eV. Each energy had a search for lower electronic states. rev-vdW-DF2's also tested for a magnet, and the other methods have spin only where it found one. Wavenumbers are with the slab held still, so by the reduced mass the stretch of a bond to one of its atoms is too low, by up to about half where that atom is much the lighter. Reactants and products are each at their lowest found, and apart, from runs that aren't among those timed here. Atoms count as bonded within 1.22 times the sum of their covalent radii plus 0.1 Å, and hollows of different stacking aren't told apart.", "search": "The learned potential PET-MAD began 32 scans, and refined the lowest, which it also tried at 24 other places. Another learned potential climbed from 32 copies of the lowest tops. DFT tried 3 of the lowest paths, and a lower one may exist. Moves between sites and conformers are taken to be faster than the step. One calculator jumped between all these structures, which is the likely cause of any warning on its trajectory's energy.", "known_errors": ["Against 15 barriers of small molecules on Ru, Rh, Ir and NiAl, derived from measurements (three are those of functionals that match molecular beams, one of them RPBE), the mean absolute error was 0.41 eV (46% of the mean size) in rev-vdW-DF2, 0.50 (55%) in r²SCAN+rVV10, 0.35 (39%) in optB88-vdW and 0.16 (18%) in RPBE. On average rev-vdW-DF2 put the 7 from the gas 0.56 eV (77%) too low, the 5 splittings on the surface 0.29 eV (31%) too low and the 3 recombinations 0.28 eV (22%) too high. In rev-vdW-DF2, 29 differences between them of over 0.2 eV (0.87 on average) were 58% off, and 86% had the right sign. So rev-vdW-DF2 missed our pass mark (0.2 eV and 25%, with differences under 50% off and 85% right in sign). RPBE met it. Trends between faces are barely tested. No measured case had a halogen, a precursor or a large ligand, or was on Mo or a silicide.", "In all 26 whole reactions that were checked against tabulated enthalpies (of metal halides, carbonyls and RuO₄), all four methods put the way from the gaseous precursor to the film too far uphill, by a mean 1.6 to 1.9 eV a molecule (47% to 57% of the mean size). Their spread doesn't show this error, and how it's shared among the steps is unknown.", "A random 162 steps were searched again on PET-MAD alone, about three times as hard and from another seed. In rev-vdW-DF2 its top was over 0.1 eV lower (about 14% of a typical barrier) in 24, and that much higher in 11. Only 10 of the lower ones were converged saddles that lead to the products, and those were at most 0.5 eV lower.", "As a test of the program alone, VASP made r²SCAN+rVV10 single points on the same structures for 1099 steps of smaller fragments without spin. Its barriers differed from our DFT code's by a mean 0.004 eV (0.6% of their mean size), and by at most 0.03."], "outcome": "The top is a saddle that was converged on DFT's forces, with a negative curvature along its mode. DFT relaxations from its two sides gave the structures before and after it. Those could stop at 0.05 eV/Å, so either may be a shelf and no true minimum.", "top_above_the_reactants_eV": {"rev-vdW-DF2": 1.08, "r²SCAN+rVV10": 1.11, "optB88-vdW": 1.07, "RPBE": 1.15, "range": "0.08 eV, 7% of their mean size (0.04 eV without RPBE)"}, "reaction_energy_eV": {"rev-vdW-DF2": 1.03, "r²SCAN+rVV10": 0.98, "optB88-vdW": 1.01, "RPBE": 0.93, "range": "0.10 eV, 10% of their mean size (0.05 eV without RPBE)", "signs": "agree"}, "rates": {"about": "By transition-state theory, at kT/h over the highest in free energy of the top and the two sides, with no tunnelling, diffusion or count of equivalent paths. Where two fragments meet, a constant is per site, and is to be multiplied by both coverages. The adsorbate's atoms vibrate harmonically on a rigid slab, with imaginary modes and those under 50 cm⁻¹ raised to that, which understates the entropy of what is loosely bound.", "°C": [200, 300, 400], "forward": {"rev-vdW-DF2_zero_point_change_to_the_top_eV": -0.03, "rev-vdW-DF2_prefactor_over_the_top_at_300_°C_per_s": "3.9e+12", "log10_rate_constant_per_s": {"rev-vdW-DF2": [1.4, 3.4, 4.8], "r²SCAN+rVV10": [1.0, 3.1, 4.5], "optB88-vdW": [1.5, 3.5, 4.9], "RPBE": [0.6, 2.7, 4.2], "range": [0.9, 0.8, 0.7], "range_without_RPBE": [0.5, 0.4, 0.4]}}, "backward": {"rev-vdW-DF2_zero_point_change_to_the_top_eV": -0.02, "rev-vdW-DF2_prefactor_over_the_top_at_300_°C_per_s": "2.2e+12", "log10_rate_constant_per_s": {"rev-vdW-DF2": [12.0, 12.1, 12.1], "r²SCAN+rVV10": [11.1, 11.4, 11.5], "optB88-vdW": [11.9, 12.0, 12.1], "RPBE": [10.2, 10.6, 10.9], "range": [1.8, 1.5, 1.2], "range_without_RPBE": [0.9, 0.7, 0.6]}}}, "in_rev-vdW-DF2": {"apart": {"HfH(cyclo[CCHCHCHCH])(NH)Cl*": "Hf to 4 Hf and 1 N; C to 1 Hf; Cl to 1 Hf; H to 1 Hf; N to 1 Hf", "HfH(NH)Cl*": "Hf to 4 Hf and 1 N; Cl to 1 Hf; H to 1 Hf; N to 1 Hf", "cyclo[CCHCHCHCH]*": "C to 1 Hf (×3)"}, "along_the_path": {"before": {"eV_against_the_top_on_the_structures_mesh": -0.01, "parting_Hf1–C3_Å": 2.86, "bonded": "Hf to 4 Hf and 1 N; C to 1 Hf (×2); Cl to 1 Hf; H to 1 Hf; N to 1 Hf"}, "top": {"eV_against_the_top_on_the_structures_mesh": 0.0, "parting_Hf1–C3_Å": 3.21, "bonded": "Hf to 4 Hf and 1 N; C to 1 Hf (×3); Cl to 1 Hf; H to 1 Hf; N to 1 Hf"}, "after": {"eV_against_the_top_on_the_structures_mesh": -0.01, "parting_Hf1–C3_Å": 3.51, "bonded": "Hf to 4 Hf and 1 N; C to 1 Hf (×3); Cl to 1 Hf; H to 1 Hf; N to 1 Hf"}}, "at_the_top": {"bonds_to_the_slab_Å": {"Hf1–N(s)": [2.1], "Hf1–Hf(s)": [3.05, 3.15, 3.18, 3.19], "C2–Hf(s)": [2.3], "C3–Hf(s)": [2.57], "C9–Hf(s)": [2.72], "Cl11–Hf(s)": [2.69], "H12–Hf(s)": [2.05], "N13–Hf(s)": [2.17]}, "own_bonds_Å": {"C2–C3": 1.47, "C3–C5": 1.45, "C5–C7": 1.41, "C2–C9": 1.43, "C7–C9": 1.44, "Hf1–Cl11": 2.53, "Hf1–H12": 1.92, "Hf1–N13": 1.97}, "bader_charge_e": -1.75, "bader_charges_e": {"Hf1": 1.85, "C2": -0.42, "C3": -0.28, "C5": -0.14, "C7": -0.15, "C9": -0.2, "Cl11": -0.73, "N13": -1.45}, "work_function_eV": {"clean": 2.87, "with_it": 3.52}, "d_band_centre_of_the_bonded_atoms_when_clean_eV": 1.44, "largest_move_of_a_slab_atom_Å": 0.26, "wavenumbers_cm-1": "15 76 84 95 107 117 152 171 174 181 254 270 336 392 459 575 583 586 619 632 656 725 736 808 821 840 947 986 1023 1068 1075 1113 1199 1287 1334 1391 1460 2869 2967 3075 3095 3435", "structure_Å": "Hf1 0.00 0.00 2.10; C2 -0.83 -4.40 2.13; C3 -1.14 -2.99 2.36; H4 -0.38 -2.34 2.85; C5 -2.56 -2.84 2.62; H6 -3.06 -1.93 2.94; C7 -3.13 -4.13 2.59; H8 -4.17 -4.36 2.87; C9 -2.08 -5.07 2.32; H10 -2.18 -6.16 2.39; Cl11 2.20 -1.14 2.64; H12 0.93 1.67 1.96; N13 -1.79 0.82 2.24; H14 -2.49 1.16 2.90; Hf(s) 1.10 2.08 -0.04; Hf(s) 2.13 -1.03 -0.04; Hf(s) -2.04 1.04 0.09; Hf(s) -0.99 -2.09 -0.04; N(s) 0.05 0.01 0.00; Hf(s) 0.05 -5.04 0.10; Hf(s) -2.97 -6.01 -0.08"}}, "doubts": ["Some of these results are doubtful; see the notes after them."], "notes_on_the_results": {"doubts": ["On a rigid slab the saddle has no imaginary mode, so its lowest one is left out of the rates."]}, "run_times": ["a search for a fragment's poses with the learned potential PET-MAD (94 atoms): 929 s on 16 vCPUs (Intel Xeon).", "a search for a step's saddles with the learned potential PET-MAD (94 atoms): 926 s on 16 vCPUs (AMD EPYC).", "rev-vdW-DF2 search for a saddle and its ends in our DFT code, with the learned potential PET-MAD choosing the steps, 2 runs (94 atoms): 1,704 to 2,574 s each on 16 vCPUs (Intel Xeon).", "rev-vdW-DF2 relaxation of a slab in our DFT code (80 atoms): 41 s on 16 vCPUs (AMD EPYC).", "rev-vdW-DF2 single point on a slab in our DFT code, with a search for lower electronic states, 3 runs (80 to 94 atoms): 50 to 1,603 s each on 16 vCPUs (AMD EPYC, Intel Xeon).", "r²SCAN+rVV10 single point on a slab in our DFT code, with a search for lower electronic states, 2 runs (80 to 94 atoms): 185 to 241 s each on 16 vCPUs (AMD EPYC).", "optB88-vdW single point on a slab in our DFT code, with a search for lower electronic states, 2 runs (80 to 94 atoms): 68 to 102 s each on 16 vCPUs (AMD EPYC).", "RPBE single point on a slab in our DFT code, with a search for lower electronic states, 2 runs (80 to 94 atoms): 60 to 92 s each on 16 vCPUs (AMD EPYC, Intel Xeon).", "searches for saddles and their ends with a learned potential, and not DFT (94 atoms): 22 s on one shared H100.", "rev-vdW-DF2 force constants of an adsorbate by finite differences in our DFT code, 3 runs (94 atoms): 580 to 2,116 s each on 16 vCPUs (AMD EPYC, Intel Xeon)."]}